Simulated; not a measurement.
{"property": "formation energy and charge levels of a defect in a 2D semiconductor or insulator", "host": "monolayer HfS₂ (1T)", "formula": "HfS2", "defect": "La on a site of Hf", "symbol": "La_Hf", "series": ["Atoms on a site of Hf, in monolayer HfS₂, with what is put in changing", "Monolayers with La on the site of a cation, with the host changing"], "method": "Plane-wave PAW DFT in our DFT code, on a free-standing monolayer that repeats only in its plane, with no symmetry and no vibrations. r²SCAN+rVV10 made 76 rough relaxations in a cell of 36 sites at one k-point, from different sites, remade bonds, random moves and net spins, and from the lowest neutral shapes among 120 relaxations in a learned potential. The search had no starts from the learned potential PET-MAD. In 3,051 other cases its starts gave a neutral form over 0.1 eV (4% of a typical gap) below the other first starts' in 1.0%, and such a form of another defect in 2.4%. That test covered only neutral states. r²SCAN+rVV10 relaxed the lowest few at each charge in the main cell of 108 sites at Γ, and HSE06, which has no dispersion here, relaxed the lowest few of those, and each charge's shape at the next. r²SCAN+rVV10 also tried HSE06's lowest. rev-vdW-DF2 relaxed only r²SCAN+rVV10's lowest, or failing that HSE06's. Each of these three functionals has its own lattice, which is held. Forces were brought under 0.025 eV/Å. The charges from −2 to +2 were tried. The screened hybrid is a single point on HSE06's structure. It is r²SCAN with a share of exact exchange that follows the sheet's calculated screening, from 10% at short range to 100% at long range. Spin–orbit coupling is only in the values that name it, which are single points with any moment along the normal. Each listed charge's lowest state in the main cell was tested by our DFT code's search for lower electronic states. A charged cell is corrected to a lone defect by our own form of the dielectric-slab correction (after Komsa and others, Phys. Rev. X 4, 031044), with r²SCAN+rVV10's static polarisabilities and the far atoms' potentials.", "lab_check_and_known_error": "This kind missed its lab check for levels, sites and ionisation energies, and passed it for the type of doping. The levels were measured by tunnelling in Mo and W dichalcogenides on substrates, while these sheets are free, and are themselves uncertain by 0.1 to 0.35 eV. With spin–orbit shifts added, HSE06's one-electron levels missed 21 measured depths by 0.30 eV on average (14% of the gap, against a mark of 10%), mostly by being shallower, and ordered 87% of clearly different pairs rightly. Its charge transition levels missed 12 by 0.29 eV (15%), the screened hybrid's by 0.27 (14%), and both ordered only 55% rightly. HSE06 had the measured type of doping in 24 of 26 cases, and the site, shape or spin in 10 of 14, some of them measured on thicker crystals, and two hosts' ionisation energies missed by 3% on average. Before doubtful measurements were set aside those were 25 of 29, 10 of 15 and, for three hosts, 6%. No formation energy was checked against a measurement. In r²SCAN+rVV10, and mostly in Mo and W dichalcogenides, a cell about twice as large moved formation energies and levels by 0.02 eV on average (under 1% of the mean energy or gap), though a shallow carrier's can move by 0.2. In that functional VASP repeated 49 formation energies to 0.02 eV on average (0.7% of their mean size), and 99 levels to under 0.01 eV (0.3% of the gap). In 59 cases from across this kind, a search with three times the starts found an HSE06 state that was over 0.1 eV lower (4% of a typical gap) at 10 of 195 charges, by up to 0.85 eV, though at none in a Mo or W dichalcogenide.", "definitions": "A defect counts as named while its guests stay near their sites and no other atom leaves its own by most of a bond. Other defects of the same atoms, such as swaps, weren't searched in full. Charge transition levels are thermodynamic, between the lowest shapes and spins found at each charge, and include the weakly screened energy of charging a sheet in vacuum. Of the band gaps, only the screened hybrid's and G₀W₀'s have that energy too, so a level just beyond another method's edge (a negative depth) can be inside a free sheet's gap. The screened hybrid's depths can be a few tenths of an eV too large, as its gap is mostly wider than G₀W₀'s and lacks spin–orbit coupling. A substrate or a dielectric would narrow the gap, and make donors and acceptors shallower. A carrier spreads over the cell if its mean weight on the outer half of the atoms is over 60% of that on all. A charge that is only such a carrier isn't counted, and a method that doesn't hold a charge has no value for its levels. A defect that is positive at mid-gap acts as a donor, and one that is negative as an acceptor, while a neutral one may still be a deep trap. There two charges are given where a level lies within 0.1 eV, and a neutral defect's spread carrier counts as given up. The screening length is 2π times the in-plane polarisability. One-electron levels are Kohn–Sham eigenvalues above that method's valence band, aligned by the far atoms with no charge correction. They're among the ten bands on either side of the last filled one, less those that spread over the cell. Without spin or spin–orbit coupling each holds two electrons. HSE06's solid reservoirs have r²SCAN+rVV10's cells, which are scaled to its own minimum unless they hold layers, chains or molecules. In a limit that is rich in one of the host's elements, the monolayer sets the other's, and no further compound is considered. A method in which the monolayer is unstable against its elements has no such limits. Heights count from the bent sheet, and nearest atoms are in Å from the defect's middle, with z along the normal. Moments are Hirshfeld's. A small v is a vacancy.", "notes": ["La_Hf(+1) bends or strains the whole cell, so its energy depends on the cell's size.", "At the charge +2, r²SCAN+rVV10 didn't hold a further hole at the defect.", "At the charge -2, r²SCAN+rVV10 didn't hold a further electron at the defect."], "host_values": {"lattice_constants_Å": {"HSE06": [3.649], "r²SCAN+rVV10": [3.633], "rev-vdW-DF2": [3.629]}, "bonds_in_HSE06_Å": {"Hf–S": [2.55]}, "band_gap_eV": {"HSE06": 2.18, "screened hybrid": 3.05, "r²SCAN+rVV10": 1.63, "rev-vdW-DF2": 1.22, "r²SCAN+rVV10 with spin–orbit coupling": 1.56, "G₀W₀ from r²SCAN, on HSE06's structure": 3.04}, "valence_band_from_the_vacuum_eV": {"HSE06": -7.06, "screened hybrid": -7.5, "r²SCAN+rVV10": -6.71, "rev-vdW-DF2": -6.52, "r²SCAN+rVV10 with spin–orbit coupling": -6.64}, "static_screening_length_in_r²SCAN+rVV10_Å": 101.8, "carriers_trapped_by_the_perfect_sheet": {"about": "In the same cells and methods, the sheet with no defect was searched for a pair of holes or of electrons that traps itself, from joined atoms and broken bonds, and in HSE06 for a single carrier, from a few distortions. A positive depth means that they are lower trapped than in the band, and a negative one that the state is metastable. No barrier to trapping was calculated, and none of this was checked against a measurement.", "states": [{"carriers": "two holes", "structure_in_HSE06": "Of the host's atoms, these have drawn together: S–S from 3.65 to 2.09 Å. Of the host's atoms, these have drawn apart: Hf–S from 2.55 to 3.66 Å (×2). The sheet bends by 0.2 Å across the cell.", "transition": "(+2/0)", "above_the_valence_band_eV": {"HSE06": -0.27, "screened hybrid": 0.06, "r²SCAN+rVV10": -0.7}}]}, "formation_energy_eV_per_formula_unit": {"HSE06": -5.32, "r²SCAN+rVV10": -5.21, "rev-vdW-DF2": -4.72}}, "formation_energy_when_neutral_eV": {"caution": "Some of these results are doubtful; see the notes after them.", "from double-hcp La and hcp Hf": {"HSE06": 1.43, "r²SCAN+rVV10": 1.16, "rev-vdW-DF2": 0.87}, "on the two limits": "They are lower bounds, since a guest's own compounds with the host's elements may form first, which can raise them by several eV.", "Hf-rich, with La from double-hcp La": {"HSE06": 1.43, "r²SCAN+rVV10": 1.16, "rev-vdW-DF2": 0.87}, "S-rich, with La from double-hcp La": {"HSE06": -3.89, "r²SCAN+rVV10": -4.05, "rev-vdW-DF2": -3.85}, "notes_on_the_results": {"caution": ["A carrier spreads over the cell, so this value depends on the cell's size. In r²SCAN+rVV10 it moves by +0.20 eV from Γ to the zone's boundary."]}}, "charge_with_the_Fermi_level_at_mid_gap": {"HSE06": "-1", "screened hybrid": "-1", "r²SCAN+rVV10": "-1", "rev-vdW-DF2": "-1"}, "charges_stable_within_the_gap": {"HSE06": [1, -1], "screened hybrid": [1, -1]}, "charge_transition_levels": [{"transition": "(+1/0)", "caution": "Some of these results are doubtful; see the notes after them.", "from_the_vacuum_eV": {"HSE06": -6.57, "screened hybrid": -6.75, "r²SCAN+rVV10": -7.01, "rev-vdW-DF2": -7.05, "r²SCAN+rVV10 with spin–orbit coupling": -7.07}, "above_the_valence_band_eV": {"HSE06": 0.49, "screened hybrid": 0.74, "r²SCAN+rVV10": -0.3, "rev-vdW-DF2": -0.53, "r²SCAN+rVV10 with spin–orbit coupling": -0.43}, "below_the_conduction_band_eV": {"HSE06": 1.69, "screened hybrid": 2.31, "r²SCAN+rVV10": 1.93, "rev-vdW-DF2": 1.75, "r²SCAN+rVV10 with spin–orbit coupling": 1.99}, "notes_on_the_results": {"caution": ["A carrier spreads over the cell at one of the two charges, so this value depends on the cell's size. In r²SCAN+rVV10 it moves by +0.08 eV from Γ to the zone's boundary. In HSE06 the charge 0 is never the lowest (negative U)."]}}, {"transition": "(0/-1)", "caution": "Some of these results are doubtful; see the notes after them.", "from_the_vacuum_eV": {"HSE06": -6.77, "screened hybrid": -6.8, "r²SCAN+rVV10": -6.46, "rev-vdW-DF2": -6.28, "r²SCAN+rVV10 with spin–orbit coupling": -6.4}, "above_the_valence_band_eV": {"HSE06": 0.29, "screened hybrid": 0.7, "r²SCAN+rVV10": 0.25, "rev-vdW-DF2": 0.24, "r²SCAN+rVV10 with spin–orbit coupling": 0.24}, "below_the_conduction_band_eV": {"HSE06": 1.9, "screened hybrid": 2.36, "r²SCAN+rVV10": 1.38, "rev-vdW-DF2": 0.98, "r²SCAN+rVV10 with spin–orbit coupling": 1.32}, "notes_on_the_results": {"caution": ["A carrier spreads over the cell, so this is a shallow, band-like level whose depth is mostly set by the cell's size, above all in the screened hybrid. In r²SCAN+rVV10 it moves by -0.16 eV from Γ to the zone's boundary. In HSE06 the charge 0 is never the lowest (negative U)."]}}, {"transition": "(+1/-1)", "from_the_vacuum_eV": {"HSE06": -6.67, "screened hybrid": -6.77, "r²SCAN+rVV10": -6.74, "rev-vdW-DF2": -6.67, "r²SCAN+rVV10 with spin–orbit coupling": -6.74}, "above_the_valence_band_eV": {"HSE06": 0.39, "screened hybrid": 0.72, "r²SCAN+rVV10": -0.03, "rev-vdW-DF2": -0.15, "r²SCAN+rVV10 with spin–orbit coupling": -0.09}, "below_the_conduction_band_eV": {"HSE06": 1.79, "screened hybrid": 2.33, "r²SCAN+rVV10": 1.65, "rev-vdW-DF2": 1.37, "r²SCAN+rVV10 with spin–orbit coupling": 1.66}}], "agreement_of_the_methods": "HSE06, r²SCAN+rVV10 and rev-vdW-DF2 agree on the sign of the formation energy from the elements, and span 0.56 eV, or 39% of the largest. HSE06, screened hybrid, r²SCAN+rVV10 and rev-vdW-DF2 agree on its charge at mid-gap. From the vacuum, the 4 functionals' (+1/0) levels span 0.48 eV, or 22% of HSE06's gap. From the vacuum, the 4 functionals' (0/-1) levels span 0.52 eV, or 24% of HSE06's gap. From the vacuum, the 4 functionals' (+1/-1) levels span 0.10 eV, or 5% of HSE06's gap.", "states": [{"charge": 1, "method": "HSE06", "net_spin_μB": 0, "structure": "One La lies 1.12 Å along the normal and 0.06 Å sideways from a site of Hf, with 6 S at 2.76 (×2), 2.78, 2.90 (×2) and 2.97 Å and 6 Hf at 3.90 (×2), 3.91 (×2) and 4.00 (×2) Å. Of the host's atoms, these have drawn together: S–S from 3.65 to 2.09 Å. Of the host's atoms, these have drawn apart: Hf–S from 2.55 to 3.48 Å (×2). The sheet bends by 0.5 Å across the cell.", "Bader_charges_e": ["La +1.91"], "one_electron_levels_in_the_gap_eV": {"HSE06": [], "r²SCAN+rVV10 with spin–orbit coupling": []}, "charge_correction_eV": 0.53, "nearest_atoms": ["La 0.00 0.00 1.57", "S 1.04 1.14 -0.88", "S -1.04 1.14 -0.88", "S 0.00 -2.04 -0.59", "S 2.31 -1.40 2.17", "S -2.30 -1.40 2.17", "S 0.00 2.72 2.14", "Hf 1.82 -3.28 0.52", "Hf -1.82 -3.28 0.52", "Hf -1.75 3.30 0.42", "Hf 1.75 3.30 0.42", "Hf 3.87 -0.26 0.59", "Hf -3.87 -0.26 0.60"], "next_states_found": [{"higher_by_eV": {"HSE06": 0.19}, "net_spin_μB": 0, "structure": "One S lies 0.72 Å beyond the sheet's outer plane of atoms, with 1 S at 2.08 Å, 1 Hf at 2.55 Å and 1 La at 2.99 Å. One La lies 0.71 Å along the normal and 0.13 Å sideways from a site of Hf, with 6 S at 2.75 (×2), 2.87 (×2), 2.89 and 2.99 Å and 6 Hf at 3.76, 3.83 (×4) and 4.02 Å. A site of S is empty, and around it Hf–Hf is 4.16 Å, against 3.65 Å in the perfect sheet. Those two sites are 2.55 Å apart. The sheet bends by 0.2 Å across the cell."}]}, {"charge": 0, "method": "HSE06", "net_spin_μB": 1, "structure": "One La lies 0.84 Å along the normal from a site of Hf, with 6 S at 2.76 (×3) and 2.91 (×3) Å and 6 Hf at 3.79 Å. The sheet bends by 0.4 Å across the cell.", "Bader_charges_e": ["La +1.90"], "holes_spread_over_the_cell": 1, "one_electron_levels_in_the_gap_eV": {"HSE06": [], "r²SCAN+rVV10 with spin–orbit coupling": []}, "nearest_atoms": ["La 0.00 0.00 1.18", "S 0.00 -2.05 -0.89", "S 1.77 1.01 -0.90", "S -1.77 1.01 -0.90", "S 2.29 -1.33 1.95", "S -2.29 -1.33 1.96", "S 0.00 2.65 1.94", "Hf 1.85 -3.19 0.31", "Hf 3.68 -0.01 0.31", "Hf 1.84 3.19 0.29", "Hf -1.84 3.19 0.29", "Hf -1.85 -3.19 0.31", "Hf -3.69 -0.01 0.31"], "next_states_found": [{"higher_by_eV": {"HSE06": 1.45}, "net_spin_μB": 1, "structure": "One La lies 1.06 Å along the normal and 0.06 Å sideways from a site of Hf, with 6 S at 2.76 (×2), 2.78, 2.89 (×2) and 2.95 Å and 6 Hf at 3.88 (×2), 3.91 (×2) and 4.00 (×2) Å. Of the host's atoms, these have drawn together: S–S from 3.65 to 2.09 Å. Of the host's atoms, these have drawn apart: Hf–S from 2.55 to 3.52 Å (×2). The sheet bends by 0.5 Å across the cell."}]}, {"charge": -1, "method": "HSE06", "net_spin_μB": 0, "structure": "One La lies 0.77 Å along the normal from a site of Hf, with 6 S at 2.75 (×3) and 2.91 (×3) Å and 6 Hf at 3.77 Å. The sheet bends by 0.3 Å across the cell.", "Bader_charges_e": ["La +1.90"], "one_electron_levels_in_the_gap_eV": {"HSE06": [], "r²SCAN+rVV10 with spin–orbit coupling": []}, "charge_correction_eV": 0.44, "nearest_atoms": ["La 0.00 0.00 1.06", "S -1.80 1.04 -0.98", "S 1.79 1.04 -0.98", "S 0.00 -2.07 -0.98", "S 2.27 -1.31 1.88", "S -2.27 -1.31 1.89", "S 0.00 2.63 1.89", "Hf -1.84 3.19 0.25", "Hf 1.84 3.19 0.24", "Hf -3.68 0.00 0.25", "Hf 3.68 0.00 0.24", "Hf -1.85 -3.19 0.25", "Hf 1.85 -3.19 0.24"]}], "run_times": ["r²SCAN+rVV10 single point in our DFT code (36 atoms): 14 s on 4 vCPUs (AMD EPYC).", "r²SCAN+rVV10 rough relaxations of the search, up to eight in turn, in our DFT code, 17 runs (36 atoms): 70 to 1,028 s each on 4 vCPUs (AMD EPYC 9755).", "relaxations with a learned potential, and not DFT (36 atoms): 5 s on one shared H100.", "r²SCAN+rVV10 single point in our DFT code, 5 runs (108 atoms): 43 to 400 s each on 16 vCPUs (AMD EPYC, AMD EPYC 9755).", "r²SCAN+rVV10 relaxation in our DFT code, 10 runs (108 atoms): 117 to 556 s each on 16 vCPUs (AMD EPYC 9755, Intel Xeon 6975P-C).", "HSE06 single point in our DFT code (108 atoms): 17 s on one H200.", "HSE06 relaxation in our DFT code, 8 runs (108 atoms): 14 to 46 s each on one H100.", "HSE06 search for a lower electronic state in our DFT code, 3 runs (108 atoms): 45 to 66 s each on one H100.", "r²SCAN+rVV10 search for a lower electronic state in our DFT code, 3 runs (108 atoms): 287 to 592 s each on 16 vCPUs (AMD EPYC 9755, Intel Xeon 6975P-C).", "screened hybrid single point in our DFT code (108 atoms): 38 s on one H200.", "screened hybrid single point with a search for a lower electronic state in our DFT code, 3 runs (108 atoms): 42 to 181 s each on one H100.", "rev-vdW-DF2 single point in our DFT code (108 atoms): 30 s on 16 vCPUs (AMD EPYC).", "rev-vdW-DF2 relaxation with a search for a lower electronic state in our DFT code, 3 runs (108 atoms): 125 to 519 s each on 16 vCPUs (AMD EPYC 9755).", "r²SCAN+rVV10 spin–orbit single point in our DFT code (108 atoms): 22 s on one H100.", "r²SCAN+rVV10 spin–orbit single point with a search for a lower electronic state in our DFT code, 3 runs (108 atoms): 20 to 49 s each on one H100."]}